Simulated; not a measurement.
{"title": "Br* + H* → HBr(g), at two top atoms that face each other across a trough (Si–Br and Ge–H) on otherwise H-covered Si(110)", "sort": "recombinative desorption", "process": "epitaxy on Si from the vapour, or its doping, pretreatment or contamination", "equation": "Br* + H* → HBr(g)", "surface": "H-covered Si(110): unreconstructed. Each dangling bond bears H, except at the reacting site. The site is two top atoms that face each other across a trough (Si and Ge), of which the first bears Br and the second H. In the equation, * marks a group on the surface.", "series": [{"series": "recombinative desorption, as the reaction changes (crystal: Si; face: (110); cover of the other sites: H; site: two top atoms that face each other across a trough; site's atoms: Si and Ge)", "what_changes": "the reaction", "here": "Br* + H* → HBr(g), at two top atoms that face each other across a trough (Si–Br and Ge–H)"}, {"series": "recombinative desorption, as the site changes (reaction: Br* + H* → HBr(g); crystal: Si; face: (110); cover of the other sites: H; site's atoms: Si and Ge)", "what_changes": "the site", "here": "at two top atoms that face each other across a trough (Si–Br and Ge–H)"}, {"series": "recombinative desorption, as the site's atoms change (reaction: Br* + H* → HBr(g); crystal: Si; face: (110); cover of the other sites: H; site: two top atoms that face each other across a trough)", "what_changes": "the site's atoms", "here": "at two top atoms that face each other across a trough (Si–Br and Ge–H)"}], "method": {"slab": "The slab has 5 atomic layers, and was built at the bulk's r²SCAN+rVV10 lattice constants. Its lowest layer is held, as is the underside's ending of H. The top's reconstruction and cover were chosen, and weren't tested against others. For this record DFT relaxed all but the 24 held atoms of the slab's 84 (GeSi₅₉H₂₃Br), in a periodic cell of 11.53 by 10.87 Å at 90° (1.25 nm²) that is 22.5 Å high. Any DFT that went into making the slab beforehand, as for its lattice constants, was done in our DFT code, another plane-wave PAW code.", "dft": "Plane-wave PAW DFT in VASP 6.6.1, with a cutoff of 500 eV, a 2×2 mesh of k-points shifted from Γ by 0.5 and 0.5 of a step, Gaussian smearing of 0.02 eV and a dipole correction. Each gas is one molecule in a box, at the same cutoff. The PAW datasets are VASP's Br_GW, Ge_d, H_GW and Si, whose projectors are applied in real space on slabs. Structures were converged on r²SCAN+rVV10's own forces, to 0.03 eV/Å unless a doubt says otherwise, by our optimiser, in which a learned potential only chooses the next point. Each energy is then a single point from a fresh start, with its total moment held at a whole number. Where a closed shell on a slab had orbitals that polarise easily, or a narrow gap, a start with opposed moments was tried too, and a triplet if that won, if the gap was narrow or, in r²SCAN+rVV10, if one atom had filled and empty levels close together. A molecule with a small gap was tried at other total moments. Other methods began from r²SCAN+rVV10's moments, and on a slab kept an open shell's total. The lowest state is given, and that search can miss a lower one. The values in HSE06-D3(BJ), rev-vdW-DF2 and RPBE are such single points on r²SCAN+rVV10's structures, and not those methods' own minima or saddles. RPBE has no dispersion term, so can put a state that dispersion binds, as it does a large adsorbed molecule, far too high. Short launches in RPBE start each run, seed its spins, and print the charges of r²SCAN+rVV10's orbitals, which they then hold still. Their energies and forces, of which VASP can warn, aren't used.", "search": "Paths were searched with the potential PET-MAD (PET-MAD-S 1.6, learned from r²SCAN without spin), with D3(BJ) added. From 1 choice of reacting atoms it relaxed 240 poses with the bonds half made, tried to climb from 1 of them to saddles, and drove the bonds from 30 other starts, and found 30 paths, repeats included. One of the lowest paths was then tried in DFT. A path, or another reaction altogether, may exist.", "zero_point_terms": "They are harmonic, from the vibrations of 14 atoms at and around the reacting bonds, with all the others held. Each is for r²SCAN+rVV10's own states, and needn't suit a method whose value is between others. DFT's are from central differences of 0.03 Å, which soften the turning of an X–H, so that a free H₂'s or HF's reads up to about 200i cm⁻¹. "}, "known_errors": ["This sort of step missed our check against measurements. Against 6 measured barriers to the desorption of H₂ from Si, Ge and diamond, and of HCl and HBr from Ge, with zero-point terms added and the lowest of our mechanisms for each, r²SCAN+rVV10 was off by 0.33 eV on average (15% of their mean size), and too high in 4. On the same structures the error was 0.34 eV (15%) in HSE06-D3(BJ), 0.43 eV (19%) in rev-vdW-DF2, 0.49 eV (21%) in RPBE. Of 8 differences over 0.3 eV between those cases, r²SCAN+rVV10 had the right sign in 8, and was off by 0.63 eV (39%) on average. Most of the references rest on desorption peaks with an assumed prefactor, and are uncertain by about 15%. The largest misses, on diamond, are each for one mechanism. These checks, and any counts of repeated searches, are from calculations in our DFT code, another code. On our DFT code's structures for 81 cases, VASP's barriers and energies differed from that code's by a mean 0.016 eV in r²SCAN+rVV10 (1.4% of their mean size), by 0.009 eV or less in HSE06-D3(BJ) and RPBE (under 1%), and by 0.031 eV in rev-vdW-DF2 (3%). In the 38 quickest of 64 cases that were repeated whole, r²SCAN+rVV10's values differed by a median 0.013 eV (1%). But three of those searches ended with another path or site, and had values up to fourfold, or 1.5 eV, apart.", "In 94 random steps of this kind, a second search with two to four times the tries found a path more than 0.1 eV lower, or one with no barrier, in 6, where barriers averaged 1.0 eV. Six slower ones hadn't ended, and neither search can find a mechanism that wasn't among its routes.", "In our DFT code, a finer k-mesh moved barriers and reaction energies by under 0.01 eV on average (under 1%), and by 0.17 eV at most.", "Energies are electronic ones, extrapolated to no smearing, with no zero-point, thermal or entropy terms and no spin–orbit coupling. They hold for this slab and coverage, and the slab's size wasn't varied for this case."], "reacting_bonds": {"where_the_product's_search_began": "the two groups join and leave", "bonds_to_form": ["Br84–H83"], "bonds_to_break": ["Ge8–H83"], "bonds_free_to_break_or_stay": ["Si5–Br84"]}, "outcome": "No path for this step was found, so the barrier is unknown. One search ended thus: “The path has a hump, at which no saddle was found.” The product is the lowest that a separate search with the potential found, relaxed by DFT.", "values": [{"quantity": "barrier", "definition": "No path was found.", "eV": null}, {"quantity": "reaction energy", "definition": "The energy of the products apart less that of the surface before the step. It's negative where the step releases energy. The surface after is the lowest of 3 relaxed forms.", "eV": {"r²SCAN+rVV10": 2.9, "HSE06-D3(BJ)": 2.98, "rev-vdW-DF2": 2.85, "RPBE": 2.31}, "agreement": "The slab's 3 methods with dispersion agree on the sign, and span 0.13 eV, or 4% of r²SCAN+rVV10's value. RPBE, without dispersion, has the same sign as r²SCAN+rVV10.", "zero_point_term_to_add_eV": {"r²SCAN+rVV10": -0.08}}], "notes": ["HSE06-D3(BJ)'s exact exchange is on VASP's coarser grid (PRECFOCK = Fast). "], "states": {"about": "All of these are r²SCAN+rVV10's, unless a key names another method. An atom's number is its place in the cell, and a bonded neighbour is any atom within about 1.3 times the sum of the covalent radii, which at a saddle can be a mere contact. Energies count from the surface before the step, with any arriving gas far away. Stiff vibrations are the harmonic ones above 1300 cm⁻¹, of the atoms around the reacting bonds alone. An atom's moment is that within its Voronoi cell. A slab's gap and edges are those of the whole thin slab at its k-points, surface states and underside included, so they aren't the material's own. Those points omit Γ, so they can overstate even the slab's gap, and serve only to compare states. Where a molecule has no bound empty level, its LUMO is a state of its box. The dipole is the whole cell's, and is positive where its positive end is on top. Bader's charges are left out where their basins were doubtful, and on a slab with covalent bonds between like atoms, where their signs can mislead. Hirshfeld's are on another scale, and are usually several times smaller. ", "in_order": [{"state": "the surface before the step", "is": "a minimum", "energy_eV": 0.0, "lengths_Å": {"Br84–H83": 3.02, "Ge8–H83": 1.53, "Si5–Br84": 2.26}, "stiff_vibrations_per_cm": [2091, 2148, 2150, 2154, 2159], "bonded_neighbours_Å": {"Si5": "Br84 2.26, Si3 2.34, Si2 2.34, Si17 2.35", "Ge8": "H83 1.53, Si10 2.37, Si11 2.38, Si20 2.39", "H83": "Ge8 1.53", "Br84": "Si5 2.26"}, "hirshfeld_charges_e": {"Si5": 0.08, "Ge8": 0.04, "H83": -0.06, "Br84": -0.06}, "gap_eV": {"r²SCAN+rVV10": 2.07, "HSE06-D3(BJ)": 2.5}, "band_edges_from_the_vacuum_eV": {"r²SCAN+rVV10": {"highest_filled": -5.46, "lowest_empty": -3.39}, "HSE06-D3(BJ)": {"highest_filled": -5.7, "lowest_empty": -3.2}}, "dipole_e_Å": -0.11}, {"state": "the surface after the step", "is": "a minimum", "stiff_vibrations_per_cm": [2147, 2148, 2152, 2158], "bonded_neighbours_Å": {"Si5": "Si17 2.33, Si2 2.33, Si3 2.33", "Ge8": "Si11 2.37, Si20 2.37, Si10 2.37"}, "hirshfeld_charges_e": {"Si5": 0.02, "Ge8": 0.01}, "moments_muB": {"cell": 0.0, "Si5": 0.64, "Ge8": -0.59}, "gap_eV": {"r²SCAN+rVV10": 1.03, "HSE06-D3(BJ)": 1.42}, "band_edges_from_the_vacuum_eV": {"r²SCAN+rVV10": {"highest_filled": -5.06, "lowest_empty": -4.03}, "HSE06-D3(BJ)": {"highest_filled": -5.23, "lowest_empty": -3.81}}, "dipole_e_Å": -0.03}, {"state": "the leaving gas", "is": "a molecule of HBr", "lengths_Å": {"Br84–H83": 1.42}, "stiff_vibrations_per_cm": [2645], "bonded_neighbours_Å": {"H83": "Br84 1.42", "Br84": "H83 1.42"}, "hirshfeld_charges_e": {"H83": 0.09, "Br84": -0.09}, "homo_lumo_gap_eV": {"r²SCAN+rVV10": 6.78, "HSE06-D3(BJ)": 7.31}}]}, "structures": {"about": "Positions in Å of the reacting groups and the atoms that hold them, with the vacuum along +z. The slab is periodic in its plane, so two bonded atoms may be printed a cell apart. The minima and saddles are r²SCAN+rVV10's.", "the surface before the step": "Si2 3.83 1.34 14.86; Si3 7.70 1.34 14.85; Si5 5.77 2.64 14.84; Ge8 3.83 6.83 14.91; Si10 1.88 8.19 14.87; Si11 5.79 8.17 14.89; Si17 5.77 4.08 12.98; Si20 3.84 5.43 12.98; H83 3.77 5.96 16.17; Br84 5.77 3.78 16.79", "the surface after the step": "Si2 3.84 1.38 14.88; Si3 7.68 1.38 14.88; Si5 5.75 2.69 14.82; Ge8 3.85 6.81 14.86; Si10 1.90 8.15 14.89; Si11 5.80 8.16 14.89; Si17 5.77 4.08 12.95; Si20 3.84 5.41 12.94"}, "run_times": ["relaxations with the learned potential PET-MAD and D3(BJ) (84 atoms): 26 s on 8 vCPUs (AMD EPYC).", "search for the step's paths with the learned potential PET-MAD and D3(BJ), 2 runs (84 atoms): 698 to 958 s each on 16 vCPUs (AMD EPYC).", "r²SCAN+rVV10 relaxation in VASP, with the learned potential PET-MAD choosing the steps, 6 runs (82 to 84 atoms): 307 to 3,862 s each on 32 vCPUs (AMD EPYC, Intel Xeon).", "r²SCAN+rVV10 single point in VASP, after a rough start in RPBE, 7 runs (82 to 84 atoms): 259 to 2,682 s each on 32 vCPUs (AMD EPYC, Intel Xeon).", "r²SCAN+rVV10 search for saddles and their ends in VASP, with the learned potential PET-MAD choosing the steps, 2 runs (84 atoms): 26,344 to 43,008 s each on 32 vCPUs (AMD EPYC, Intel Xeon).", "search for the lowest product with the learned potential PET-MAD and D3(BJ) (84 atoms): 112 s on 16 vCPUs (AMD EPYC).", "r²SCAN+rVV10 relaxation of a molecule in VASP, with the learned potential PET-MAD choosing the steps (2 atoms): 68 s on 8 vCPUs (Intel Xeon).", "r²SCAN+rVV10 single point of a molecule in VASP, after a rough start in RPBE (2 atoms): 95 s on 8 vCPUs (Intel Xeon).", "rev-vdW-DF2 single point of a molecule in VASP, after a rough start in RPBE (2 atoms): 39 s on 8 vCPUs (Intel Xeon).", "RPBE single point of a molecule in VASP, after a rough start in RPBE (2 atoms): 13 s on 8 vCPUs (Intel Xeon).", "HSE06-D3(BJ) single point of a molecule in VASP, after a rough start in RPBE (2 atoms): 28 s on 8 vCPUs (Intel Xeon).", "rev-vdW-DF2 single point in VASP, after a rough start in RPBE, 2 runs (82 to 84 atoms): 231 to 573 s each on 16 vCPUs (AMD EPYC).", "RPBE single point in VASP, after a rough start in RPBE, 2 runs (82 to 84 atoms): 213 to 292 s each on 16 vCPUs (AMD EPYC, Intel Xeon).", "HSE06-D3(BJ) single point in VASP, after a rough start in RPBE, 2 runs (82 to 84 atoms): 804 to 3,131 s each on 32 vCPUs (Intel Xeon).", "r²SCAN+rVV10 force constants by finite differences in VASP, 2 runs (82 to 84 atoms): 7,534 to 12,104 s each on 32 vCPUs (AMD EPYC).", "r²SCAN+rVV10 force constants by finite differences in VASP (2 atoms): 249 s on 8 vCPUs (Intel Xeon)."]}